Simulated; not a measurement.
{"formula": "Na3TcBr7", "space_group": "Cm", "property": "effective masses", "method": {"name": "r²SCAN+rVV10 without spin–orbit coupling or phonons, as the bare bands' conductivity masses, averaged over each edge's carriers at 300 K", "program": "The DFT code and BoltzTraP2 26.3.1"}, "notes": ["A carrier's mass is the harmonic mean over directions.", "The distance to the next band is the least at one k-point, among the states within 0.1 eV of the edge.", "The moments are held in their order, which a real crystal may have lost at 300 K. Another order, even of nearly the same energy, can halve or double a heavy mass.", "Values are capped at 50 mₑ. A heavier mass is only rough, and the interpolation's noise can make it far too light.", "The remaining notes are on the crystal's structure and ground state.", "Without a U, the gap in r²SCAN+rVV10 of a compound with moments on an open d shell can be several times too narrow.", "r²SCAN+rVV10 can choose the wrong magnetic order, or give one to a crystal that really has none."], "caution": "Some of these results are doubtful; see the notes after them.", "values": {"electron_mass_mₑ": 9.1, "electron_masses_by_direction_mₑ": {"along b": 8.0, "at 5° from the normal to the bc plane": 8.8, "at 5° from c": 11}, "electron_density_of_states_mass_mₑ": 6.6, "effective_density_of_conduction_states_at_300_K_per_cm3": 4.3e+20, "distance_to_the_next_conduction_band_of_its_spin_eV": 0.0, "hole_mass_mₑ": 24, "hole_masses_by_direction_mₑ": {"at 8° from the normal to the bc plane": 9.5, "along b": "over 50", "at 8° from c": "over 50"}, "hole_density_of_states_mass_mₑ": 11, "effective_density_of_valence_states_at_300_K_per_cm3": 9.2e+20, "distance_to_the_next_valence_band_of_its_spin_eV": 0.11}, "structure": {"cell": {"a": 9.666, "b": 9.953, "c": 6.726, "beta": 104.96}, "sites": [["Na", "2a", 0, 0, 0], ["Na", "4b", 0.0267, 0.2752, 0.4727], ["Tc", "2a", 0.5225, 0, 0.9694], ["Br", "2a", 0.3664, 0, 0.218], ["Br", "2a", 0.6818, 0, 0.7194], ["Br", "2a", 1.0251, 0, 0.4378], ["Br", "4b", 0.1793, 0.318, 0.1677], ["Br", "4b", 0.3659, 0.182, 0.7668]], "relaxed_in": "r²SCAN+rVV10", "starting_structure": "a calculated one from the Alexandria database"}, "ground_state": {"method": "r²SCAN+rVV10", "program": "dft", "energy_above_hull_meV_per_atom": 57, "magnetic_order": "antiferromagnetic"}, "notes_on_the_results": {"notes": ["Holes: 9.51 mₑ at 8° from the normal to the bc plane, 88 along b and 130 at 8° from c, with a harmonic mean of 24.2. Their density-of-states mass, with all bands and valleys, is 11.1 mₑ. At the edge's own wavevector, the next band of its spin lies 0.19 eV lower. Among the states within 0.1 eV of the edge, that vertical distance falls to about 0.11 eV.", "The magnetic cell is twice as large as the crystal's primitive cell. That folds the bands, so the next band can be the same one, brought from another wavevector.", "The remaining notes are on the crystal's structure and ground state.", "The crystal's relaxation moved far from the starting structure.", "The crystal's strongest bonds, judged by their lengths, formed layers before its relaxation, and now form a three-dimensional network."], "on_the_method": {"known_error": "We have no test on magnets or on bands as narrow as its electrons' and holes', whose masses depend strongly on the functional, and whose real carriers often hop as small polarons."}}, "run_times": {"this_property": ["r²SCAN+rVV10 single point with band energies, 4 runs (22 atoms, 72 k-points, spin-polarised): from 37 s (bands at 30 k-points) to 6.8 min (bands at 320 k-points) on 16 vCPUs (Intel Xeon), summing to 16 min.", "BoltzTraP2, band interpolation and Boltzmann transport (22 atoms, 16 bands, 154 irreducible k-points): 5 s on 4 vCPUs (AMD EPYC).", "Together these used 4.2 vCPU-hours."]}}